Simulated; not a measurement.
{"formula": "CuMg2F6", "space_group": "P4_2/mnm", "property": "magnetic ordering temperature, exchange couplings and magnons", "method": {"name": "r²SCAN+U (U = 3 eV on Cu) fit to collinear orders' energies, with a classical Monte Carlo", "program": "The DFT code and UppASD 6.0.2", "known_error": "Our tests had too few crystals with such spins to give its error."}, "notes": ["The couplings are from the energies of collinear orders, with the relaxed crystal held. 10 runs were made, in cells of up to 36 atoms. The k-meshes have 24 to 75 points.", "The Curie–Weiss temperature is much rougher than an ordering temperature, and can have the wrong sign where couplings compete.", "With the same couplings, quantum spins S would have mean-field and Curie–Weiss temperatures (S + 1)/S times as large as these classical ones.", "With a U the couplings and magnons may still be too strong. Classical spins order too low, which can hide that in the temperature.", "The remaining notes are on the crystal's structure and ground state.", "In our tests on five chlorides and bromides, the gap in r²SCAN with a U was up to 1.5 eV too narrow. We have tested no fluoride, whose gap may be several eV too narrow.", "r²SCAN+U can choose the wrong magnetic order, or give one to a crystal that really has none."], "caution": "Some of these results are doubtful; see the notes after them.", "structure": {"cell": {"a": 4.586, "c": 9.368}, "sites": [["Cu", "2a", 0, 0, 0], ["Mg", "4e", 0, 0, 0.3319], ["F", "4f", 0.2987, 0.2987, 0], ["F", "8j", 0.2996, 0.2996, 0.3284]], "relaxed_in": "r²SCAN+U (U = 3 eV on Cu)", "starting_structure": "a calculated one from the Alexandria database"}, "values": {"neel_temperature_K": null}, "ground_state": {"method": "r²SCAN+U", "program": "dft", "energy_above_hull_meV_per_atom": 16, "magnetic_order": "antiferromagnetic"}, "notes_on_the_results": {"notes": ["Without a U, this fit gave KCuF₃ five times its measured temperature, so with spins on Cu none of the figures below is given as a value.", "They are fitted to E = −Σ J e·e over pairs of unit vectors, so a positive J favours parallel spins. There are 3 couplings, out to 6.5 Å, which take in those of longer bonds. The fit misses the energies by 0.00 meV per spin, where those energies span 1.2 meV per spin. The spins are Cu 1.0 μB, by the orders' net moments.", "The chief couplings in meV, each with the first atom's number of such neighbours and how their spins lie: Cu–Cu 0.00 (4 at 4.59 Å, half opposed), 0.00 (8 at 5.70 Å, half opposed), −0.57 (2 at 6.49 Å, opposed).", "All of one atom's couplings add up to: Cu +1.15 meV. In such a sum each counts as positive where it favours this order. In the model, parallel spins lie 1.1 meV per spin above this order, with the structure held.", "This order isn't quite stable in the model, but cooling it in UppASD finds nothing that is lower by a thousandth of its energy.", "In a classical Monte Carlo (UppASD) it orders at 0.34 K, against 4.4 K in mean field. In one direction its order has next to no stiffness, since its layers or chains are hardly coupled or since couplings cancel, and a lone layer or chain of such spins never quite orders. So the Monte Carlo's figure is only an estimate: the temperature at which the order spreads across the finite sample that was simulated, or across one of its layers. Whether and where the real crystal orders would depend on its anisotropy and on quantum fluctuations, which are left out. The Curie–Weiss temperature is −4.3 K.", "Magnons, by UppASD's linear spin-wave theory without anisotropy: their band is 2.3 meV wide, and long waves travel at 1.6 km/s in the fastest direction. The long waves' speed in the slowest direction couldn't be settled."]}, "run_times": {"this_property": ["r²SCAN+U single point, 7 runs (spin-polarised): from 15 s (18 atoms, 75 k-points) to 42 s (36 atoms, 32 k-points) on 4 vCPUs (AMD EPYC), summing to 3.7 min.", "r²SCAN+U single point, 3 runs (36 atoms, spin-polarised): from 10 s to 17 s (both of those: 36 k-points) on 16 vCPUs (AMD EPYC), summing to 42 s.", "UppASD, classical Heisenberg Monte Carlo temperature scan with the model's ground state and spin waves (4 spins and 28 couplings per cell, supercells of some thousands of spins): 27 s on 16 vCPUs (AMD EPYC).", "Together these used 33 vCPU-minutes."]}}